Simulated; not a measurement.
{"step": "Rh(EtCp)(chd)* → Rh(chd)* + (EtCp)*", "covered_by": "O*, 14 in the cell, or 7.9 a nm²", "abbreviations": {"EtCp": "ethylcyclopentadienyl, C7H9", "chd": "1,3-cyclohexadiene, C6H8"}, "face": "Rh(211)", "about": "Part of a network of reactions for the thermal atomic layer deposition of Rh on itself. The slab was cut from the crystal at rev-vdW-DF2's lattice (a = 3.811 Å), and is 8.4 Å thick, with its lowest 50% of atoms held. It has (111) terraces three atoms wide, between (100) steps. In rev-vdW-DF2's tests of this slab with Cl, CO and an adatom, a finer k-mesh than the energies' moved an energy of adsorption by up to 0.02 eV (1.3%), a wider cell (where the site was the same) by 0.006 eV (0.4%), and more held layers by 0.03 eV (1.7%), where the percentages are of those energies' mean size. The clean slab has no moment in rev-vdW-DF2, but r²SCAN+rVV10 has a magnetic state that is 2 meV an atom lower, which isn't used.", "method": "Plane-wave PAW DFT in our DFT code. rev-vdW-DF2 made the structures and vibrations, from starts that learned potentials proposed, and r²SCAN+rVV10, optB88-vdW and RPBE are single points on those structures. optB88-vdW is close kin to rev-vdW-DF2, so their agreement shows little. RPBE has no dispersion, so it binds large fragments too weakly, to the slab and to each other. A star marks what is adsorbed. Energies are electronic, with no zero-point energy unless they say so. PET-MAD ran with D3 dispersion. The slab is Rh120, with its lowest 60 atoms held, in a cell of 1.78 nm² by 27.5 Å, with a dipole correction. Its k-mesh is 2×2 shifted for structures and 2×2 shifted for energies, which are extrapolated from a Gaussian smearing of 0.2 eV. Each energy had a search for lower electronic states. rev-vdW-DF2's also tested for a magnet, and the other methods have spin only where it found one. In a bond or a structure the slab's atoms are marked (s) and the layer's (l), and z is from the slab's highest atom under the layer alone. Atoms count as bonded within 1.22 times the sum of their covalent radii plus 0.1 Å, and hollows of different stacking aren't told apart. Wavenumbers are with the slab held still, so by the reduced mass the stretch of a bond to one of its atoms is too low, by up to about half where that atom is much the lighter. The layer is held still too, so the stretch of a heavy atom's bond to one of its light atoms can be several times too low. The layer's copies are spectators, and whatever the equation names is added to them. Every structure has that same count, which stay whole on the slab but are arranged anew, and its energy is taken against the layer alone, as its own search arranged it, which needn't be the lowest way. What is added can squeeze the spectators into the rest of a small cell, which can cost more than on a wide face at this coverage. Only a metal atom that is added, bare or in a complex, may bond to spectators, and not if one of its ligands is their like. Any other bond to one counts as another species, and so as another step. Whether such a layer would form, or last at a process's temperature, isn't tested here. Each reactant and product is at its lowest found, in a cell of its own with the whole layer. But Rh(EtCp)(chd)* was sought by landing the free molecule, so a lower form may lie behind a barrier. A path may pass through such a form, and the values still count from the given one.", "the_layer_alone_in_rev-vdW-DF2": {"copies_by_their_bonds": {"O to 3 Rh": 13, "O to 2 Rh": 1}}, "search": "The learned potential PET-MAD began 32 scans, tried tops in 80 further arrangements of the spectators, and refined the lowest. DFT tried 2 of its lowest paths, and a lower one may exist. Moves between sites, of the spectators too, are taken to be faster than the step.", "known_errors": ["Against 15 barriers of small molecules on Ru, Rh, Ir and NiAl, derived from measurements (three are those of functionals that match molecular beams, one of them RPBE), the mean absolute error was 0.41 eV (46% of the mean size) in rev-vdW-DF2, 0.50 (55%) in r²SCAN+rVV10, 0.35 (39%) in optB88-vdW and 0.16 (18%) in RPBE. On average rev-vdW-DF2 put the 7 from the gas 0.56 eV (77%) too low, the 5 splittings on the surface 0.29 eV (31%) too low and the 3 recombinations 0.28 eV (22%) too high. In rev-vdW-DF2, 29 differences between them of over 0.2 eV (0.87 on average) were 58% off, and 86% had the right sign. So rev-vdW-DF2 missed our pass mark (0.2 eV and 25%, with differences under 50% off and 85% right in sign). RPBE met it. Trends between faces are barely tested. No measured case had a halogen, a precursor or a large ligand, or was on Mo or a silicide.", "In all 26 whole reactions that were checked against tabulated enthalpies (of metal halides, carbonyls and RuO₄), all four methods put the way from the gaseous precursor to the film too far uphill, by a mean 1.6 to 1.9 eV a molecule (47% to 57% of the mean size). Their spread doesn't show this error, and how it's shared among the steps is unknown.", "That check is of clean faces. Among spectators only two values were checked, water's binding among O on Ru and CO's barrier to burning among O on Rh (with 0.44 of a layer, against the measured 0.5), and the mean absolute error was 0.18 eV (20% of the mean size) in rev-vdW-DF2, 0.33 (37%) in r²SCAN+rVV10, 0.18 (21%) in optB88-vdW and 0.27 (30%) in RPBE. These are too few for a pass.", "A lower arrangement may exist. A fragment that is no step's reactant has seldom had such a start.", "Of 161 random states and tops on covered faces, a search twice as long from another seed found one lower by over 0.1 eV for 29 (18%), by 1.12 eV at most, and only a higher one for 25. It found one for 1 of the 2 that had none.", "In 14 random cases with no spin in the narrower cells, VASP's r²SCAN+rVV10 gave the saddles' heights over their two ends within 0.008 eV of this program's on average (1.0% of their mean size), and 0.04 eV at worst."], "outcome": "The top is a saddle that was converged on DFT's forces, with a negative curvature along its mode. DFT relaxations from its two sides gave the structures before and after it. Those could stop at 0.05 eV/Å, so either may be a shelf and no true minimum.", "top_above_the_reactants_eV": {"covered": {"rev-vdW-DF2": 0.63, "r²SCAN+rVV10": 0.47, "optB88-vdW": 0.63, "RPBE": 0.51, "range": "0.16 eV, 29% of their mean size (0.16 eV without RPBE)"}, "clean": {"rev-vdW-DF2": 0.17, "r²SCAN+rVV10": 0.18, "optB88-vdW": 0.09, "RPBE": 0.08}}, "top_above_the_free_molecule_eV": {"covered": {"rev-vdW-DF2": -0.69, "r²SCAN+rVV10": -1.47, "optB88-vdW": -0.83, "RPBE": 2.15, "range": "3.62 eV, 282% of their mean size (0.78 eV without RPBE)", "signs": "differ, but only by RPBE's"}, "clean": {"rev-vdW-DF2": -3.45, "r²SCAN+rVV10": -4.06, "optB88-vdW": -3.47, "RPBE": -0.37}}, "entrance": "PET-MAD pressed the molecule through the layer onto the slab and lifted it off in several ways, and DFT relaxed only the highest point of the lowest one or two, with the height of its centre held and springs that keep its bonds from stretching far, which can raise it. A point whose layer then moved by over 0.8 Å is passed over, so the easiest way in may be lower. It lay 3.0 Å from the slab, and at -0.74 eV against the free molecule in rev-vdW-DF2. So no clear barrier over the gas was seen, but the potential may hide one further in. The layer moved by up to 0.3 Å in that relaxation, so a point further in may lie higher.", "rates": {"about": "By transition-state theory, at kT/h over the highest in free energy of the top and the two sides, with no tunnelling, diffusion or count of equivalent paths. Where two fragments meet, a constant is per site, and is to be multiplied by both coverages. The adsorbate's atoms vibrate harmonically on a rigid slab, with imaginary modes and those under 50 cm⁻¹ raised to that, which understates the entropy of what is loosely bound. They leave out the layer's own vibrations and the entropy of its arrangements. The products apart have no energy here, so no rise to them is counted.", "°C": [200, 300, 400], "forward": {"rev-vdW-DF2_zero_point_change_to_the_top_eV": -0.03, "rev-vdW-DF2_prefactor_over_the_top_at_300_°C_per_s": "2.2e+13", "log10_rate_constant_per_s": {"rev-vdW-DF2": [7.0, 8.1, 8.9], "r²SCAN+rVV10": [8.7, 9.5, 10.1], "optB88-vdW": [7.0, 8.1, 8.9], "RPBE": [8.3, 9.2, 9.8], "range": [1.7, 1.4, 1.2], "range_without_RPBE": [1.7, 1.4, 1.2]}}, "from_the_gas": {"about": "Of an ideal gas that is trapped at every collision, and then either leaves or takes this step, on 15 sites a nm². It assumes a free way to where the path begins, which may be a ready hole in the layer, so the real chance may be orders of magnitude lower.", "collisions_per_site_and_s_at_10_Pa": [4900.0, 4400.0, 4100.0], "log10_chance_per_collision_if_the_way_in_is_free": {"rev-vdW-DF2": [0.0, -0.3, -0.8], "r²SCAN+rVV10": [0.0, 0.0, 0.0], "optB88-vdW": [0.0, 0.0, -0.2], "RPBE": [-29.1, -25.0, -22.0], "range": [29.1, 25.0, 22.0], "range_without_RPBE": [0.0, 0.3, 0.8]}}}, "in_rev-vdW-DF2": {"apart": {"Rh(EtCp)(chd)*": "Rh to 3 Rh; C to 1 Rh (×3); Rh to a spectator's O"}, "along_the_path": {"before": {"eV_against_the_top_on_the_structures_mesh": -0.4, "parting_Rh1–C10_Å": 2.17, "bonded": "Rh to 3 Rh; C to 1 Rh (×4)"}, "top": {"eV_against_the_top_on_the_structures_mesh": 0.0, "parting_Rh1–C10_Å": 2.86, "bonded": "Rh to 3 Rh; C to 1 Rh (×5)"}, "after": {"eV_against_the_top_on_the_structures_mesh": -0.73, "parting_Rh1–C10_Å": 5.07, "bonded": "Rh to 4 Rh; C to 1 Rh (×5); Rh to a spectator's O"}}, "at_the_top": {"bonds_to_the_slab_Å": {"Rh1–Rh(s)": [2.68, 2.69, 2.79], "C9–Rh(s)": [2.16], "C10–Rh(s)": [2.23], "C12–Rh(s)": [2.17], "C14–Rh(s)": [2.2], "C16–Rh(s)": [2.25]}, "own_bonds_Å": {"C2–C6": 1.54, "C6–C9": 1.51, "C9–C10": 1.44, "C10–C12": 1.46, "C12–C14": 1.43, "C9–C16": 1.48, "C14–C16": 1.5, "Rh1–C18": 2.1, "Rh1–C20": 2.1, "C18–C20": 1.43, "Rh1–C22": 2.15, "C20–C22": 1.43, "C22–C24": 1.51, "C24–C27": 1.54, "Rh1–C30": 2.15, "C18–C30": 1.43, "C27–C30": 1.51}, "bader_charge_e": 0.42, "bader_charges_e": {"Rh1": 0.32, "C2": 0.03, "C6": 0.04, "C9": -0.07, "C10": -0.1, "C12": -0.07, "C14": -0.09, "C16": -0.11, "C18": -0.07, "C20": -0.07, "C22": -0.06, "C24": 0.05, "C27": 0.05, "C30": -0.06}, "work_function_eV": {"the_layer_alone": 5.82, "with_it": 4.76}, "wavenumbers_cm-1": "47i 44 55 58 63 67 88 111 114 136 161 187 210 223 231 315 325 349 356 362 431 450 514 541 561 578 583 632 731 764 772 777 795 801 816 823 839 868 879 899 915 916 940 950 970 973 993 995 1018 1024 1046 1049 1101 1123 1138 1151 1188 1212 1223 1241 1266 1270 1296 1317 1319 1332 1356 1385 1386 1407 1414 1416 1441 1445 1446 1450 2864 2907 2917 2941 2942 2948 2968 2978 3013 3023 3042 3045 3052 3065 3075 3089 3149", "to_the_nearest_spectators_Å": ["H17–O(l) 2.35", "H17–O(l) 2.69", "H7–O(l) 2.74"], "structure_Å": "Rh1 0.00 0.00 1.36; C2 5.44 -0.54 3.10; H3 6.26 0.11 2.77; H4 4.90 -0.03 3.92; H5 5.88 -1.46 3.49; C6 4.49 -0.87 1.93; H7 3.72 -1.58 2.28; H8 5.07 -1.36 1.13; C9 3.82 0.37 1.40; C10 2.63 0.93 1.99; H11 2.08 0.43 2.78; C12 2.68 2.39 1.86; H13 2.14 3.07 2.52; C14 3.85 2.73 1.11; H15 4.38 3.69 1.20; C16 4.58 1.47 0.77; H17 5.66 1.48 0.99; C18 -1.75 0.30 2.48; H19 -2.65 0.66 1.96; C20 -1.40 -1.09 2.48; H21 -2.02 -1.82 1.96; C22 -0.11 -1.39 3.00; H23 0.29 -2.39 2.80; C24 0.38 -0.70 4.26; H25 1.47 -0.83 4.35; H26 -0.05 -1.22 5.13; C27 0.01 0.80 4.26; H28 -0.62 1.05 5.13; H29 0.91 1.43 4.35; C30 -0.75 1.18 3.00; H31 -0.86 2.25 2.80; Rh(s) -0.04 1.29 -0.99; Rh(s) 0.46 -1.25 -0.98; Rh(s) 2.31 0.37 -0.15; Rh(s) 2.06 3.03 -0.12; Rh(s) 4.56 0.98 -1.43; O(l) 7.50 2.90 0.71; O(l) 8.03 0.25 0.69; O(l) 2.39 -3.53 0.88"}}, "notes": ["On the clean face, the saddle's mode hardly changes the reacting Rh–C distance, so it's mainly another motion, such as a turn, a slide or an approach to the slab.", "In RPBE the reactant lies above the free molecule at this structure, so barriers and rates from that state mean little there."], "doubts": ["Some of these results are doubtful; see the notes after them."], "notes_on_the_results": {"doubts": ["Rh(EtCp)(chd)* has a ring that lies on the surface, and holds its Rh by only one carbon, so it's well on the way to splitting.", "Rh(EtCp)(chd)* on the clean face has a ring that lies on the slab, and holds its Rh by only one carbon, so it's well on the way to splitting."]}, "run_times": ["a search for a fragment's layers with the learned potential PET-MAD (160 atoms): 5,590 s on 16 vCPUs (Intel Xeon).", "anneals by molecular dynamics, and relaxations with a learned potential, and not DFT (134 atoms): 45 s on one shared H100.", "relaxations with a learned potential, and not DFT (134 atoms): 1 s on one shared H100.", "rev-vdW-DF2 relaxation of a slab in our DFT code, 4 runs (134 atoms): 206 to 1,100 s each on 16 vCPUs (AMD EPYC, Intel Xeon).", "rev-vdW-DF2 single point on a slab in our DFT code, with a search for lower electronic states, 4 runs (134 to 165 atoms): 84 to 1,358 s each on 16 vCPUs (AMD EPYC, Intel Xeon).", "a search for a fragment's poses with the learned potential PET-MAD (151 atoms): 2,870 s on 16 vCPUs (Intel Xeon).", "a search for a step's saddles with the learned potential PET-MAD, 2 runs (151 to 165 atoms): 2,064 to 5,197 s each on 16 vCPUs (AMD EPYC, Intel Xeon).", "a search for a fragment's poses among spectators with the learned potential PET-MAD (165 atoms): 2,346 s on 16 vCPUs (AMD EPYC).", "rev-vdW-DF2 search for a saddle and its ends in our DFT code, with the learned potential PET-MAD choosing the steps (165 atoms): 2,445 s on 16 vCPUs (AMD EPYC).", "r²SCAN+rVV10 single point on a slab in our DFT code, with a search for lower electronic states, 2 runs (134 to 165 atoms): 495 to 945 s each on 16 vCPUs (AMD EPYC, Intel Xeon).", "optB88-vdW single point on a slab in our DFT code, with a search for lower electronic states, 2 runs (134 to 165 atoms): 98 to 322 s each on 16 vCPUs (AMD EPYC, Intel Xeon).", "RPBE single point on a slab in our DFT code, with a search for lower electronic states, 2 runs (134 to 165 atoms): 69 to 184 s each on 16 vCPUs (AMD EPYC, Intel Xeon).", "rev-vdW-DF2 force constants of an adsorbate by finite differences in our DFT code, 6 runs (165 atoms): 1,856 to 3,579 s each on 16 vCPUs (AMD EPYC, Intel Xeon)."]}